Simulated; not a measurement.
{"film": "amorphous Ga–Zn oxide (Ga:Zn = 1:1)", "defect": "one H in an oxygen vacancy", "method": "Plane-wave PAW DFT in VASP 6.6.1, with the potentials In_d, Ga_d_GW, Zn, O and H, at 450 eV, in a periodic amorphous cell of about 72 metal atoms, made self-consistent at the one k-point (¼, ¼, ¼). Each run begins with a rough one in PBEsol, which in a charged cell gives a BRMIX warning, as it starts from neutral atoms. Every run is a single point at a structure that r²SCAN relaxed in our DFT code, in a cell that a learned potential had quenched. A defect's structure is a minimum from a search about one site. It needn't be the lowest there, nor its charge the stable one. The cell has one defect for about 100 O, and a uniform background cancels any charge. Its O are matched to the perfect film's by the least movement, which also names any vacant site, and a distance from the defect is from the nearest of that site and its H. r²SCAN and LAK are meta-GGAs, and HSE06 is a screened hybrid. A hyperfine coupling, as ESR or ENDOR sees it, is between the cell's one unpaired electron and a nucleus, with the atoms at rest, scalar relativity and no spin–orbit coupling. It has an isotropic (Fermi contact) part and a dipolar one, and its principal values include both. The core's polarisation is included for O, and left out for the metals. The nuclear g-factors are 5.586 for ¹H, −0.758 for ¹⁷O, 1.231 for ¹¹⁵In, 1.344 for ⁶⁹Ga and 0.350 for ⁶⁷Zn, from PySCF's table. An atom's spin is that within its own sphere, so the atoms' spins add up to less than one, and H's small sphere holds only about 37% of a neutral H atom's. The spread is the share of the atoms over which the spin lies, by the participation ratio of their spins' sizes. The pattern's standard deviation is that in field of all the ESR lines together, resolved splittings included, from the couplings of all the cell's In, Ga and H, taken as those isotopes, over all directions, at a g of 2 and in a much greater field. It isn't one line's width, and where one nucleus gives most of it, ESR may see separate lines. In, Ga and Zn count as bonded to O within 2.65, 2.35 and 2.5 Å, and to H within 2.45, 2.2 and 2.25, and H to O within 1.3.", "film's_making": "The film is modelled by 8 cubic, periodic and stoichiometric cells of 162 atoms, with no surface and no hydrogen of their own. A learned potential cooled each from a melt, at 10 K/ps from 1,900 to 700 K, at no pressure. r²SCAN relaxed the cells to zero pressure, though a cube keeps a shear stress of about 1 GPa, and aged them: it put a vacancy (neutral, and +2) or a proton at each O, or a hydride beside each metal atom, relaxed, undid that and relaxed again, and kept any form that was over 0.04 eV lower with no O–O or metal–metal bond. A wider search can still find lower ones. A sputtered or ALD film isn't made so, and its structure may differ.", "known_errors": "Such a form is almost never the stable one, and many sites have none. Of about 2,100, 99% lay over the mean of the two neighbouring charges in HSE06, and a neutral H atom by 1.7 to 3.2 eV. In eight small radicals in r²SCAN, each element's largest principal values were on average within 3% of those of PySCF with all electrons. In another, whose spin lies in a p orbital of O, r²SCAN's isotropic part there was 50% too large, and HSE06's 4%. At a Zn with spin in its d shell, the core's term that is left out can exceed the isotropic coupling. In six defects' cells in r²SCAN, four k-points moved the largest isotropic coupling by at most 3%, though in three the gap closed, so a larger cell, which wasn't tried, might not hold the electron so. LAK's and HSE06's values are at r²SCAN's structure, and would differ at their own. No second code has repeated a film.", "lab_check": "Against the largest principal values at ten nuclei, of interstitial Zn in ZnSe, H in CaF₂, muonium in MgO and the radicals ZnH, GaO and InO, HSE06's median miss was 5%, with eight within 30%, which passes our bars of 15% and three quarters. r²SCAN's was 5%, and LAK's 6%. But the only Ga and In among them, in GaO and InO, were 46 and 68% too small in HSE06, 30 and 44% in r²SCAN, and 10 and 12% in LAK. We found no measured coupling of a vacancy, or in a film.", "series": "Hyperfine couplings: single H atoms in oxygen vacancies in amorphous Ga–Zn oxide (Ga:Zn = 1:1)", "cell": {"name": "cell 1, site 138, from a later search", "atoms_with_no_defect": "Ga36 Zn36 O90", "side_Å": 12.61, "film's_density_g/cm³": 5.17}, "charge": "0", "hydrogen_is": "H on metal", "metals_about_the_vacant_site_in_the_perfect_film": "Ga2Zn2", "atoms_within_4_Å_of_the_defect_or_described_below,_by_their_numbers_in_this_cell,_xyz_in_Å": "the vacant site: -0.33 0.08 0.70; H 161: 0.00 0.00 0.00; Zn 63: -1.41 -0.76 -0.54; Ga 23: 0.34 1.56 -0.57; O 117: -2.86 0.28 0.38; Zn 65: 0.15 -1.11 2.91; O 123: 1.59 1.91 0.74; O 126: 0.80 1.31 -2.37; Ga 13: -2.69 0.63 2.18; O 136: -1.62 -0.50 3.22; O 87: -1.09 2.60 -0.87; O 74: -1.65 -2.52 0.22; O 114: -1.55 -0.45 -2.53; Zn 39: 2.68 0.26 1.38; O 100: -1.86 2.25 2.37; O 98: 3.08 -0.36 -0.61; O 99: 1.75 -0.06 3.13; O 135: 0.70 -2.84 2.25; Zn 64: 2.75 0.86 -2.17; Zn 70: -2.00 3.31 0.69; Ga 14: -0.45 0.63 -3.57; Ga 0: -2.72 -1.22 4.56; Ga 31: -5.75 -0.53 3.99", "about_this_form": ["In r²SCAN this form's highest filled level lies over the conduction edge or within 0.3 eV of it, so in a larger cell the band may take its electrons."], "electrons": "one more than O²⁻, OH⁻, H⁻ and H₂ need", "spin's_spread": {"r²SCAN": 0.045, "LAK": 0.04, "HSE06": 0.033}, "atom_with_the_most_spin_in_its_sphere": {"r²SCAN": "Ga 13", "LAK": "Ga 13", "HSE06": "Ga 13"}, "nuclei,_which_are_any_H_and_the_atoms_with_the_most_spin_or_contact_density": [{"nucleus": "¹H of atom 161", "neighbours_(and_how_many_O_each_metal_has)": "Zn at 1.69 Å (3 O), Ga at 1.70 Å (3 O); nearest O at 2.59 and 2.82 Å", "spin_in_s,_p_and_d": {"r²SCAN": "0.003 0.000 0.000", "LAK": "0.002 0.000 0.000", "HSE06": "0.002 0.000 0.000"}, "isotropic_coupling_MHz": {"r²SCAN": 10.6, "LAK": 9.8, "HSE06": 7.8}, "principal_values_MHz": {"r²SCAN": [10.0, 10.1, 11.6], "LAK": [9.1, 9.3, 10.9], "HSE06": [7.1, 7.3, 9.1]}}, {"nucleus": "⁶⁹Ga of atom 13", "neighbours": "O at 1.84, 1.84 and 1.87 Å; nearest metal Ga at 3.02 Å", "from_the_defect_Å": 2.84, "in_the_perfect_film": "O at 1.81, 1.81, 1.84 and 1.96 Å; nearest metal Zn at 2.79 Å", "moved_from_there_Å": 0.9, "spin_in_s,_p_and_d": {"r²SCAN": "0.121 0.085 0.002", "LAK": "0.133 0.091 0.001", "HSE06": "0.135 0.092 0.006"}, "isotropic_coupling_MHz": {"r²SCAN": 2422, "LAK": 2674, "HSE06": 2666}, "principal_values_MHz": {"r²SCAN": [2367, 2368, 2530], "LAK": [2612, 2613, 2799], "HSE06": [2605, 2606, 2786]}}, {"nucleus": "¹⁷O of atom 117", "neighbours_(and_how_many_O_each_metal_has)": "Ga at 1.84 Å (3 O), Ga at 1.88 Å (4 O), Zn at 2.01 Å (3 O)", "from_the_defect_Å": 2.56, "in_the_perfect_film": "Ga at 1.81 Å (4 O), Ga at 1.84 Å (4 O), Zn at 2.16 Å (4 O)", "moved_from_there_Å": 0.2, "spin_in_s,_p_and_d": {"r²SCAN": "0.008 0.040 0.000", "LAK": "0.008 0.047 0.000", "HSE06": "0.009 0.042 0.000"}, "isotropic_coupling_MHz": {"r²SCAN": -72.3, "LAK": -75.7, "HSE06": -80.2}, "principal_values_MHz": {"r²SCAN": [-63.5, -64.0, -89.3], "LAK": [-66.7, -66.8, -93.6], "HSE06": [-70.6, -71.5, -98.6]}}, {"nucleus": "¹⁷O of atom 136", "neighbours_(and_how_many_O_each_metal_has)": "Ga at 1.87 Å (3 O), Ga at 1.88 Å (4 O), Zn at 1.90 Å (3 O)", "from_the_defect_Å": 2.89, "in_the_perfect_film": "Ga at 1.84 Å (4 O), Ga at 1.85 Å (4 O), Zn at 1.98 Å (4 O)", "moved_from_there_Å": 0.06, "spin_in_s,_p_and_d": {"r²SCAN": "0.015 0.026 0.000", "LAK": "0.015 0.031 0.000", "HSE06": "0.018 0.026 0.000"}, "isotropic_coupling_MHz": {"r²SCAN": -148, "LAK": -146, "HSE06": -166}, "principal_values_MHz": {"r²SCAN": [-142, -142, -159], "LAK": [-140, -140, -157], "HSE06": [-160, -160, -179]}}, {"nucleus": "⁶⁷Zn of atom 65", "neighbours": "O at 1.90, 1.92 and 1.93 Å; nearest metal Ga at 3.20 Å", "from_the_defect_Å": 2.56, "in_the_perfect_film": "O at 1.94, 1.94, 1.98 and 2.21 Å; nearest metal Ga at 2.79 Å", "moved_from_there_Å": 0.36, "spin_in_s,_p_and_d": {"r²SCAN": "0.019 0.006 0.000", "LAK": "0.018 0.006 0.000", "HSE06": "0.019 0.007 0.000"}, "isotropic_coupling_MHz": {"r²SCAN": 90.9, "LAK": 81.9, "HSE06": 87.1}, "principal_values_MHz": {"r²SCAN": [89.9, 90.2, 92.6], "LAK": [80.9, 81.0, 83.7], "HSE06": [86.0, 86.2, 89.1]}}, {"nucleus": "⁶⁹Ga of atom 0", "neighbours": "O at 1.83, 1.85, 1.86 and 1.88 Å; nearest metal Ga at 3.02 Å", "from_the_defect_Å": 4.72, "in_the_perfect_film": "O at 1.84, 1.85, 1.85 and 1.87 Å; nearest metal Ga at 3.14 Å", "moved_from_there_Å": 0.08, "spin_in_s,_p_and_d": {"r²SCAN": "0.006 0.000 0.001", "LAK": "0.004 -0.001 0.000", "HSE06": "0.005 0.001 0.001"}, "isotropic_coupling_MHz": {"r²SCAN": 115, "LAK": 89, "HSE06": 107}, "principal_values_MHz": {"r²SCAN": [114, 114, 119], "LAK": [87, 88, 92], "HSE06": [104, 105, 111]}}, {"nucleus": "⁶⁹Ga of atom 31", "neighbours": "O at 1.83, 1.85, 1.86 and 1.88 Å; nearest metal Zn at 3.01 Å", "from_the_defect_Å": 6.36, "in_the_perfect_film": "O at 1.83, 1.85, 1.86 and 1.87 Å; nearest metal Zn at 3.01 Å", "moved_from_there_Å": 0.01, "spin_in_s,_p_and_d": {"r²SCAN": "0.004 -0.001 0.000", "LAK": "0.003 -0.001 0.000", "HSE06": "0.004 -0.001 0.000"}, "isotropic_coupling_MHz": {"r²SCAN": 82.1, "LAK": 65.8, "HSE06": 71.8}, "principal_values_MHz": {"r²SCAN": [81.7, 82.2, 82.4], "LAK": [65.3, 65.8, 66.2], "HSE06": [71.2, 71.9, 72.1]}}], "ESR_pattern's_standard_deviation_mT": {"whole": {"r²SCAN": 97.0, "LAK": 107.0, "HSE06": 106.7}, "without_the_nucleus_that_adds_most": {"r²SCAN": 7.3, "LAK": 5.7, "HSE06": 6.0}}, "run_times": ["r²SCAN single point with spin, and hyperfine couplings, in VASP (162 atoms): 1,178 s on 16 vCPUs (Intel Xeon).", "LAK single point with spin, and hyperfine couplings, in VASP (162 atoms): 1,399 s on 16 vCPUs (Intel Xeon).", "HSE06 single point with spin, and hyperfine couplings, in VASP (162 atoms): 2,819 s on 32 vCPUs (AMD EPYC)."]}